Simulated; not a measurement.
{"formula": "BaCaPt10", "space_group": "Pmmm", "property": "plasma frequency and Fermi velocity", "method": {"name": "r²SCAN", "program": "The DFT code and BoltzTraP2 26.3.1", "known_error": "In our tests on 28 metals, its plasma frequencies missed the measured ones by 13% in the median and were mostly too high, most of all in the magnets Fe and FeSn, at 1.7 and 2.6 times the measured."}, "notes": ["BoltzTraP2 interpolated the bands from 2796 irreducible k-points. The sums over the Fermi surface are at 300 K, without spin–orbit coupling. The plasma frequency is Drude's, unscreened. All electrons are taken to have one mean free path λ, which isn't calculated. Correlations that make electrons heavier are left out."], "values": {"plasma_frequency_eV": 4.52, "rms_fermi_velocity_1e5_m_per_s": 5.27, "resistivity_times_mean_free_path_1e-16_ohm_m2": 13.5, "lowest_plasma_frequency_eV": 4.16, "highest_plasma_frequency_eV": 5.14, "resistivity_times_mean_free_path_along_best_axis_1e-16_ohm_m2": 9.98, "resistivity_times_mean_free_path_along_worst_axis_1e-16_ohm_m2": 16.7}, "structure": {"cell": {"a": 4.357, "b": 5.458, "c": 9.469}, "sites": [["Ba", "1a", 0, 0, 0], ["Ca", "1g", 0, 0.5, 0.5], ["Pt", "1d", 0.5, 0, 0.5], ["Pt", "1f", 0.5, 0.5, 0], ["Pt", "2q", 0, 0, 0.3404], ["Pt", "2r", 0, 0.5, 0.176], ["Pt", "4v", 0.5, 0.2521, 0.2558]], "relaxed_in": "r²SCAN", "starting_structure": "a calculated one from the Alexandria database"}, "ground_state": {"method": "r²SCAN", "program": "dft", "energy_above_hull_meV_per_atom": 5, "magnetic_order": "none"}, "notes_on_the_results": {"notes": ["The plasma frequency is 5.14 eV along a, 4.20 along b and 4.16 along c, with a root mean square of 4.52. On their own k-mesh, these sums have 0.53 states per eV and atom at the Fermi level.", "The resistivity times λ is 9.98 × 10⁻¹⁶ Ω m² along a, 16.2 along b and 16.7 along c, with a harmonic mean of 13.5."]}, "run_times": {"this_property": ["r²SCAN single point with band energies, 13 runs (12 atoms, 210 k-points): from 16 s (bands at 72 k-points) to 32 s (bands at 320 k-points) on 16 vCPUs (AMD EPYC), summing to 5.6 min.", "BoltzTraP2, band interpolation and Boltzmann transport, 5 runs (12 atoms, 8 bands): from 5 s (416 irreducible k-points) to 61 s (2,796 irreducible k-points) on 4 vCPUs (AMD EPYC), summing to 91 s.", "Together these used 96 vCPU-minutes."]}}